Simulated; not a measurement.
{"formula": "Ca6Mg5Al2Si11O36", "space_group": "P1", "property": "elastic stiffness", "method": {"name": "r²SCAN, from the stresses under strains of about 1% with the atoms relaxed, at 0 K", "program": "dft", "known_error": "In our tests of r²SCAN on semiconductors and insulators without moments, the bulk modulus was typically 6% from the measured one (167 crystals), and the shear modulus 4%, mostly too high (57)."}, "notes": ["The constants are the independent ones, in Voigt's notation, with x along a and y in the plane of a and b.", "The first three moduli are a polycrystal's, as Hill's means of Reuss's and Voigt's bounds, and they give the sound speeds and the Debye temperature. The hydrostatic bulk modulus is a single crystal's, in the limit of zero pressure. The minimum conductivity is Cahill's estimate of what vibrations alone would carry in the same solid fully disordered, at high temperature, and isn't the crystal's.", "An elastically stable crystal can still have unstable vibrations.", "The remaining notes are on the crystal's structure and ground state.", "The gap in r²SCAN is typically 20 to 30% too narrow, by our tests."], "structure": {"cell": {"a": 6.576, "b": 6.573, "c": 15.815, "alpha": 78.02, "beta": 78.24, "gamma": 84.58}, "sites": [["Ca", "1a", 0, 0, 0], ["Ca", "1a", 0.0065, 0.997, 0.6689], ["Ca", "1a", 0.6032, 0.3919, 0.5008], ["Ca", "1a", 0.6076, 0.39, 0.8351], ["Ca", "1a", 0.6089, 0.4003, 0.1651], ["Ca", "1a", 1.0034, 0.9996, 0.3335], ["Mg", "1a", 0.2135, 0.7877, 0.5003], ["Mg", "1a", 0.2137, 0.7908, 0.1664], ["Mg", "1a", 0.3958, 0.6062, 0.3334], ["Mg", "1a", 0.3984, 0.61, 0.9982], ["Mg", "1a", 0.3992, 0.6022, 0.6668], ["Al", "1a", 0.2228, 0.7878, 0.8329], ["Al", "1a", 0.6969, 0.8846, 0.8427], ["Si", "1a", 0.1117, 0.3157, 0.4943], ["Si", "1a", 0.1134, 0.3211, 0.1601], ["Si", "1a", 0.1172, 0.3125, 0.826], ["Si", "1a", 0.4985, 0.0779, 0.3399], ["Si", "1a", 0.4992, 0.0807, 0.0081], ["Si", "1a", 0.5047, 0.0759, 0.6759], ["Si", "1a", 0.684, 0.8888, 0.5067], ["Si", "1a", 0.6845, 0.8933, 0.1742], ["Si", "1a", 0.9245, 0.5046, 0.3275], ["Si", "1a", 0.927, 0.503, 0.6606], ["Si", "1a", 0.931, 0.5064, 0.9903], ["O", "1a", 0.1007, 0.671, 0.2974], ["O", "1a", 0.1042, 0.6686, 0.6311], ["O", "1a", 0.1081, 0.6751, 0.9569], ["O", "1a", 0.1911, 0.0862, 0.1901], ["O", "1a", 0.1955, 0.0828, 0.5248], ["O", "1a", 0.2011, 0.0752, 0.8541], ["O", "1a", 0.277, 0.4931, 0.464], ["O", "1a", 0.2771, 0.4969, 0.7992], ["O", "1a", 0.2797, 0.4974, 0.1301], ["O", "1a", 0.3325, 0.9013, 0.3694], ["O", "1a", 0.333, 0.9025, 0.0365], ["O", "1a", 0.3383, 0.8936, 0.7108], ["O", "1a", 0.4084, 0.312, 0.9775], ["O", "1a", 0.409, 0.3052, 0.6452], ["O", "1a", 0.417, 0.3111, 0.3082], ["O", "1a", 0.4866, 0.725, 0.8668], ["O", "1a", 0.5083, 0.7217, 0.5367], ["O", "1a", 0.5086, 0.7265, 0.2029], ["O", "1a", 0.6311, 0.0761, 0.0891], ["O", "1a", 0.6362, 0.0666, 0.4184], ["O", "1a", 0.6547, 0.0721, 0.7466], ["O", "1a", 0.6686, 0.0286, 0.5843], ["O", "1a", 0.6784, 0.0279, 0.2531], ["O", "1a", 0.683, 0.0357, 0.9249], ["O", "1a", 0.6911, 0.5853, 0.358], ["O", "1a", 0.6941, 0.5846, 0.6916], ["O", "1a", 0.6975, 0.5906, 0.017], ["O", "1a", 0.9162, 0.809, 0.1414], ["O", "1a", 0.9176, 0.8077, 0.4767], ["O", "1a", 0.9367, 0.3675, 0.2486], ["O", "1a", 0.9363, 0.3642, 0.5825], ["O", "1a", 0.9474, 0.3571, 0.9158], ["O", "1a", 0.9552, 0.8034, 0.8108], ["O", "1a", 0.9728, 0.3268, 0.4158], ["O", "1a", 0.9738, 0.3387, 0.0814], ["O", "1a", 0.9772, 0.3268, 0.749]], "relaxed_in": "r²SCAN", "starting_structure": "a calculated one from the Materials Project"}, "values": {"bulk_modulus_GPa": 121, "shear_modulus_GPa": 76.3, "young_modulus_GPa": 189, "poisson_ratio": 0.24, "elastically_stable": true, "elastic_constants_GPa": {"C11": 231, "C12": 63.7, "C13": 66.5, "C22": 220, "C23": 65.0, "C33": 282, "C44": 73.6, "C55": 72.9, "C66": 65.1, "C14": -7.0, "C15": -16.8, "C16": 5.3, "C24": -16.9, "C25": -8.1, "C26": 7.2, "C34": -14.0, "C35": -15.3, "C36": -1.5, "C45": -11.8, "C46": -2.8, "C56": -2.2}, "density_g_per_cm3": 3.3, "hydrostatic_bulk_modulus_GPa": 118, "bulk_modulus_bounds_GPa": [118, 125], "shear_modulus_bounds_GPa": [74.4, 78.2], "universal_anisotropy_index": 0.31, "bulk_over_shear_modulus": 1.59, "young_moduli_along_x_y_z_GPa": [202, 191, 249], "linear_compressibilities_along_x_y_z_per_TPa": [2.97, 3.22, 2.28], "longitudinal_sound_speed_km_per_s": 8.22, "transverse_sound_speed_km_per_s": 4.81, "mean_sound_speed_km_per_s": 5.33, "debye_temperature_K": 716, "minimum_lattice_thermal_conductivity_W_per_m_K": 2.0}, "ground_state": {"method": "r²SCAN", "program": "dft", "energy_above_hull_meV_per_atom": 5, "magnetic_order": "none"}, "run_times": {"this_property": ["r²SCAN relaxation in a fixed cell for the elastic constants, 13 runs (60 atoms, 36 k-points): from 50 s to 4.1 min (both of those: 5 steps) on 16 vCPUs, summing to 25 min."]}}